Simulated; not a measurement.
{"formula": "Mg2SiO4", "space_group": "Cmc2_1", "property": "point defect", "of": {"defect": "Cl on O's site", "site": ["O", "4a", 0, 0.4548, 0.9776]}, "method": {"name": "HSE06 supercell at one k-point, with the atoms held where r²SCAN left them after a search in PBEsol, and corrected for its size", "program": "VASP 6.6.1, with our DFT code for the band gap and the permittivities, and pydefect 0.10.1 for the correction"}, "notes": ["Only the nearest neighbours are listed, so longer bonds may be left out.", "The remaining notes are on the crystal's structure and ground state.", "The gap in r²SCAN is typically 20 to 30% too narrow, by our tests."], "caution": "Some of these results are doubtful; see the notes after them.", "values": {"host_band_gap_eV": 6.74, "stable_charges": null, "transition_levels": [{"charges": "+1/-1", "above_valence_band_eV": null, "below_conduction_band_eV": null}]}, "structure": {"cell": {"a": 2.765, "b": 9.376, "c": 9.366}, "sites": [["Mg", "4a", 0, 0.1091, 0], ["Mg", "4a", 0, 0.3613, 0.169], ["Si", "4a", 0, 0.373, 0.8143], ["O", "4a", 0, 0.0061, 0.253], ["O", "4a", 0, 0.2477, 0.361], ["O", "4a", 0, 0.2946, 0.642], ["O", "4a", 0, 0.4548, 0.9776]], "relaxed_in": "r²SCAN", "starting_structure": "a calculated one from the Materials Project"}, "ground_state": {"method": "r²SCAN", "program": "our DFT code", "energy_above_hull_meV_per_atom": 208, "magnetic_order": "none"}, "notes_on_the_results": {"notes": ["Charges from +1 to −1 were calculated, in a supercell of 112 atoms whose images lie 10.9 Å apart. There, at one mean-value k-point, away from Γ, VASP relaxed 13 defect structures with PBEsol, and then, with r²SCAN, the best at each charge that the defect held. A relaxation stops, often at its first step in the second functional, once it is predicted to gain under 4 meV more in the first or 8 meV in the second, and that gain is counted. One that runs out of steps may have up to 50 meV left. The size correction (after Kumagai and Oba) uses a static permittivity of 10.6 to 18.4 by axis. Of three sites it is on the one that is lowest at a charge of +1, by 0.26 and 0.68 eV in PBEsol. Its other charges were started only there, and on another site its levels may differ. Of the four sites that O has, only three were calculated.", "VASP then ran HSE06 on three of the defect's structures and on the perfect cell, with the atoms held. Those are the states that were stable in r²SCAN or might become so, and the hybrid hasn't tested any other charge. The valence-band top is the perfect cell's highest level, moved by r²SCAN's step from its k-point to the true top, and the gap of 6.7 eV is HSE06's by our DFT code.", "As the Fermi level rises through the gap, the defect's charge seems to go from +1 to −1. (+1/−1) isn't settled: at a charge of 0, the study in r²SCAN, with self-interaction taken out, traps its electron, and the hybrid binds it less than that study does, and by under 0.6 eV if at all, on a structure from that study. Whatever that state's energy, the charges +1 and −1 cross 6.04 eV above the valence-band top and 0.70 eV below the conduction-band bottom, so the donor level is at least that deep. The charge of −1 may not be stable at all, since the state at a charge of 0 may lie lower.", "Counting from the valence-band top, the study from r²SCAN's energies, in the same gap, has (+1/0) at 5.54 eV. That study's energy at a charge of 0 isn't plain r²SCAN's, whose self-interaction tends to spread a carrier. The trapped electron's energy is taken from its orbital, as calculated in the same structure without that carrier. Not all of that study's levels are settled.", "At a charge of +1, it has 1 Si at 2.16 Å and 3 Mg at 2.22 to 2.29 Å, where O had 1 Si at 1.71 Å and 3 Mg at 2.01 Å. At a charge of −1, it has 3 Mg at 2.20 to 2.28 Å and 1 Si at 2.38 Å, where O had 1 Si at 1.71 Å and 3 Mg at 2.01 Å.", "With self-interaction taken out, the study in r²SCAN traps an electron 1.20 eV from the conduction-band bottom, at a charge of 0. Methods can differ by half an eV or more on such a carrier, even on one structure.", "These further numbers aren't settled. A state at a charge of 0 isn't counted, since a carrier is bound less than in r²SCAN with its self-interaction taken out. If it is counted, then by HSE06's own states, at +1, 0 and −1, the metastable (+1/0) lies 0.34 eV below the conduction-band bottom.", "No starting structure put a second electron into the first one's distortion, so a state with two may lie lower than any here, which would deepen its level or add one.", "HSE06 often makes so wide a gap too narrow, by a few tenths of an eV or, in the widest, by over 2 eV, so levels may lie further from one edge or both than is given, and one just inside the true gap may be missed.", "The remaining notes are on the crystal's structure and ground state.", "The crystal lies 208 meV per atom above another structure of this formula, a measured one (COD 9014297) in space group Pnma."], "on_the_method": {"known_error": "Twenty donors' levels were 0.13 eV from measured ones on average, but the eight deeper than 0.1 eV were 0.3 off and the worst 1.2."}}, "run_times": {"this_property": ["Our DFT code, r²SCAN single point (14 atoms, 80 k-points): 11 s on 4 vCPUs (AMD EPYC).", "Our DFT code, HSE06 single point with band energies (14 atoms, 40 k-points, bands at 1 k-point): 22 s on 16 vCPUs (AMD EPYC).", "Our DFT code, r²SCAN single point with band energies (14 atoms, 225 k-points, bands at 4 k-points): 17 s on 4 vCPUs (AMD EPYC).", "Our DFT code, r²SCAN DFPT Γ-point phonons, permittivity and Born charges with their ground state (14 atoms, 80 k-points, further k-points of its own for the field's response): 29 s on 16 vCPUs (AMD EPYC).", "pydefect, finite-size charge corrections, 17 runs: 1 to 3 s each on 4 vCPUs (AMD EPYC), summing to 40 s.", "Its runs, timed or not, include those on the perfect crystal, and the semilocal search for the defect's structures."]}}